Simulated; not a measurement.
{"material": "Pca2₁ ZrO₂(110) on Pm-3m RuAl(110)", "what": "A dielectric film's permittivity, and the inverse capacitance of its ideal interface, calculated in r²SCAN+rVV10", "check_against_measurements": "The interface capacitance from this method failed its check against measurements, so it is only an ideal, abrupt interface's and shouldn't be taken for a real device's. On six measured capacitors it did worse than guessing, being about 60 m²/F too low for two of amorphous Al₂O₃, for which sapphire stood in, and from 7 too low to 9 too high for the others. The permittivities were far better than guessing, but also missed the bars that were set beforehand: the static one through a few crystals with soft modes, and the electronic one narrowly.", "cell": {"method": "Both lattices are from r²SCAN+rVV10 in VASP, and the electrode is strained to fit the film. This is the pair's smallest fit, whose faces needn't be those that would grow. The learned potential PET-MAD, with D3's dispersion, relaxed 32 placings and chose the endings and how the two lie. r²SCAN+rVV10 in our DFT code then relaxed the stack to 0.01 eV/Å, within any symmetry that it nearly had, and with the electrode's last 3 Å held where that potential left it. The DFT runs have no spin. It wasn't searched for unstable modes, and nothing tests whether the two would react.", "film": {"bulk_lattice_lengths_A": [5.272, 5.064, 5.085], "atoms": 72, "thickness_between_outer_atoms_A": 20.4, "plane_at_the_interface_before_relaxing": "2 Zr and 3 O"}, "electrode": {"bulk_lattice_lengths_A": [2.979, 2.979, 2.979], "atoms": 30, "thickness_between_outer_atoms_A": 8.7, "plane_at_the_interface_before_relaxing": "3 Ru and 3 Al", "strain_in_the_plane": "+0.2% and −1.4%"}, "shortest_distance_across": "1.96 Å, from the electrode's Al to the film's O"}, "definitions": "The permittivity is along the film's normal. For a film of thickness t, 1/C per area is t/(ε ε₀) plus this one interface's inverse capacitance, and a capacitor's other interface adds its own. t counts from where the film would begin if all its atoms had the density of its middle, and each Å by which that plane is moved into the film adds 11.29/ε m²/F. A negative value only means that the film acts thinner than t. The added oxide thickness is the same quantity in Å of SiO₂. The electrode's imperfect screening is included. A small part of that, the Fermi level's rise within its bands, was worked out from its levels outside the program. Here t counts from 1.14 Å above the electrode's highest atom. Our DFT code's own output counts t from the input's dielectric_boundary, midway between the two sides, and lacks that small part, so it prints another value.", "with_relaxed_ions": {"method": "r²SCAN+rVV10, on 5×4 k-points with 0.15 eV of Gaussian smearing. A charged sheet over the film draws in 3×10¹² electrons per cm², and the values come from a straight line through the potential's change in the film. The ions relax in its field, at 0 K, with the film free along its normal and in shear but clamped in its plane. Constant forces cancel those that the first relaxation left.", "program": "Our DFT code (PAW, 500 eV)", "known_error": "The permittivity was a median of 4% from measurements at room temperature, on 39 crystals, but four of the five measured above 30 came out 18 to 110% too high. The inverse capacitance failed its check, and in trials on about 40 stacks a thicker film, a tighter relaxation or an electrode's finer k-mesh moved it by up to 0.8 m²/F, but for one that then fell into another structure.", "errors_from_the_lines_bend_and_any_leak_alone": {"permittivity": 0.1, "inverse_capacitance_m2_per_F": 0.02}, "static_permittivity": 24.3, "inverse_interface_capacitance_m2_per_F": 0.4, "added_oxide_thickness_A": 0.2}, "with_frozen_ions": {"method": "r²SCAN+rVV10, on 5×4 k-points with 0.15 eV of Gaussian smearing. A charged sheet over the film draws in 3×10¹² electrons per cm², and the values come from a straight line through the potential's change in the film. The ions are frozen.", "program": "Our DFT code (PAW, 500 eV)", "known_error": "The permittivity was 5% too high on average, against 36 measured crystals. This inverse capacitance wasn't compared with measurements. A k-mesh twice as fine moved it by up to 0.3 m²/F on ten electrodes. VASP repeated it within 0.5 on five of the six stacks that had a value in both codes.", "errors_from_the_lines_bend_and_any_leak_alone": {"permittivity": 0.009, "inverse_capacitance_m2_per_F": 0.04}, "electronic_permittivity": 5.12, "inverse_interface_capacitance_m2_per_F": -0.6, "added_oxide_thickness_A": -0.2}, "bulk_crystal": {"method": "The dielectric response of the film's bulk crystal in r²SCAN+rVV10, along the film's normal, at 0 K and in a fixed cell", "program": "our DFT code", "known_error": "Against measurements, the electronic value was 5% too high on average (41 crystals). The static one was a median of 5% off (43), but up to 60% too high where a mode is soft, and over three times too high in rutile.", "pressure_at_this_lattice_GPa": -0.3, "static_permittivity": 24.4, "electronic_permittivity": 5.11}, "structure": {"about": "As relaxed above. The first 72 atoms are the film's.", "cell_in_the_plane_A": [[5.085, 0.0], [0.0, 7.31]], "symbols": "O O O Zr Zr O O Zr Zr O O O O O O Zr Zr O O Zr Zr O O O O O O Zr Zr O O Zr Zr O O O O O O Zr Zr O O Zr Zr O O O O O O Zr Zr O O Zr Zr O O O O O O Zr Zr O O Zr Zr O O O Ru Al Ru Al Ru Al Ru Al Ru Al Ru Al Ru Al Ru Al Ru Al Ru Al Ru Al Ru Al Ru Al Ru Al Ru Al", "positions_A": "1.20 7.19 37.02; 3.43 4.28 36.98; 3.83 7.08 36.81; 0.01 1.47 36.58; 5.00 5.40 36.55; 0.85 3.39 36.47; 3.29 1.88 35.67; 2.53 7.21 35.25; 2.55 3.72 35.23; 1.26 5.51 34.92; 0.75 1.08 34.80; 3.82 5.44 34.79; 1.26 3.37 33.42; 3.25 0.48 33.37; 3.81 3.26 33.27; 0.02 5.08 33.11; 5.06 1.60 32.95; 0.70 6.92 32.51; 3.25 5.40 32.04; 2.54 3.44 31.57; 2.53 7.21 31.44; 1.25 1.76 31.27; 0.70 4.51 31.19; 3.79 1.62 31.16; 1.25 6.89 29.75; 3.23 3.99 29.72; 3.80 6.76 29.62; -0.01 1.29 29.48; -0.02 5.07 29.36; 0.68 3.10 28.85; 3.23 1.60 28.40; 2.53 6.94 27.90; 2.53 3.41 27.78; 1.25 5.26 27.64; 0.69 0.70 27.54; 3.79 5.12 27.52; 1.25 3.08 26.10; 3.23 0.19 26.07; 3.79 2.95 25.97; -0.01 4.80 25.84; -0.01 1.27 25.71; 0.68 6.61 25.20; 3.22 5.11 24.77; 2.53 3.13 24.26; 2.53 6.91 24.12; 1.25 1.45 23.99; 0.68 4.21 23.90; 3.80 1.32 23.86; 1.25 6.59 22.45; 3.23 3.71 22.43; 3.79 6.45 22.33; -0.01 0.99 22.18; -0.01 4.78 22.06; 0.67 2.80 21.56; 3.21 1.29 21.13; 2.52 6.64 20.60; 2.54 3.11 20.51; 1.25 4.95 20.33; 0.67 0.39 20.23; 3.79 4.84 20.22; 1.27 2.76 18.83; 3.25 7.18 18.77; 3.81 2.66 18.76; 5.06 4.49 18.51; 5.05 0.97 18.38; 0.67 6.30 17.84; 3.25 4.79 17.39; 2.50 2.84 17.08; 2.47 6.66 16.85; 1.22 1.16 16.69; 0.66 3.79 16.66; 3.72 1.09 16.63; 2.19 6.18 6.00; 4.73 6.18 6.03; 3.88 4.96 8.12; 3.03 0.09 8.09; 2.20 6.18 10.20; 4.75 6.20 10.21; 3.91 4.96 12.28; 3.07 0.12 12.28; 2.12 6.13 14.28; 4.65 6.18 14.36; 3.89 1.31 6.00; 1.34 1.31 6.03; 0.49 0.09 8.12; 4.73 2.52 8.09; 3.90 1.32 10.21; 1.35 1.30 10.22; 0.51 0.11 12.38; 4.73 2.53 12.41; 3.73 1.31 14.53; 1.15 1.25 14.73; 0.50 3.74 6.00; 3.04 3.74 6.03; 2.19 2.52 8.12; 1.34 4.96 8.09; 0.46 3.72 10.19; 3.01 3.72 10.22; 2.16 2.49 12.36; 1.33 4.90 12.22; 0.61 3.85 14.63; 3.13 3.75 14.27"}, "run_times": ["structure search with the learned potential PET-MAD and D3 (102 atoms): 219 s on 16 vCPUs (Intel Xeon).", "r²SCAN+rVV10 relaxation of the stack in our DFT code (102 atoms): 272 s on 16 vCPUs (AMD EPYC).", "r²SCAN+rVV10 gating of the stack with frozen ions in our DFT code (102 atoms): 552 s on 16 vCPUs (AMD EPYC).", "r²SCAN+rVV10 gating of the stack with relaxed ions in our DFT code (102 atoms): 863 s on 32 vCPUs (AMD EPYC).", "r²SCAN+rVV10 dielectric response of the bulk crystal in our DFT code (12 atoms): 41 s on 16 vCPUs (AMD EPYC)."]}